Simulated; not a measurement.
{"material": "amorphous Zr₄₁Ti₂₅La₂₃Sr₁₁ oxide", "nominal_atomic_percent": {"La": 8.29, "O": 63.96, "Sr": 3.96, "Ti": 9.01, "Zr": 14.77}, "how_its_cells_were_made": "The learned potential PET-MAD-S 1.6 cooled 6 melts of about 99 atoms (starting temperature 3800 to 4400 K) at 84 to 98 K/ps, with its pressure corrected to DFT's, to 45% of their starting temperature, and then to 300 K in a few ps. VASP, in r²SCAN+rVV10 without spin, then relaxed each glass's atoms and volume at 0 K. Springs kept the hot anions from pairing. So fast a quench leaves more disorder than a real glass has, and the composition may really crystallise or unmix.", "cell": "Number 6 of 6. One cell's values scatter about the glass's.", "atoms_in_the_cell": {"La": 8, "O": 64, "Sr": 4, "Ti": 9, "Zr": 15}, "structure": {"method": "A learned potential's quench, last relaxed in r²SCAN+rVV10 by our DFT code.", "cubic_cell_side_angstrom": 11.062, "positions_angstrom": {"La": [[6.58, 7.91, 5.24], [9.18, 5.63, 7.38], [1.13, 7.53, 9.16], [8.22, 0.64, 10.91], [0.47, 2.9, 1.53], [0.45, 8.23, 5.41], [7.27, 1.22, 4.54], [3.58, 2.06, 3.52]], "O": [[1.71, 9.77, 4.08], [7.81, 3.65, 3.53], [5.59, 3.05, 4.75], [5.32, 6.11, 8.02], [9.09, 10.87, 3.83], [5.7, 9.38, 8.75], [5.82, 7.62, 0.02], [9.37, 8.16, 4.13], [9.11, 3.02, 0.8], [2.75, 3.47, 0.79], [8.72, 7.45, 1.58], [0.09, 4.0, 7.12], [6.86, 8.95, 2.76], [9.85, 1.44, 8.8], [7.56, 5.09, 1.09], [2.62, 3.64, 6.05], [1.21, 1.46, 7.54], [8.08, 8.58, 9.78], [10.6, 10.29, 6.97], [6.79, 2.51, 9.77], [2.48, 2.93, 9.12], [7.76, 5.61, 5.53], [5.49, 3.25, 1.61], [8.94, 1.93, 6.02], [10.73, 5.99, 5.48], [7.83, 11.02, 8.54], [7.32, 3.89, 7.43], [0.66, 1.27, 10.49], [10.45, 7.72, 7.56], [1.32, 1.41, 2.89], [0.54, 8.23, 0.67], [4.05, 0.49, 8.37], [2.35, 6.26, 0.2], [7.52, 5.72, 9.6], [4.47, 4.7, 10.46], [6.35, 1.29, 6.84], [3.74, 0.58, 1.58], [4.54, 6.36, 1.74], [9.41, 3.9, 9.13], [10.29, 9.67, 9.58], [4.32, 8.22, 4.08], [3.65, 8.96, 1.17], [2.32, 6.14, 5.54], [10.17, 6.61, 10.14], [4.93, 5.76, 5.32], [1.63, 6.9, 3.0], [3.1, 0.86, 5.56], [0.64, 4.28, 10.37], [3.48, 4.48, 3.1], [7.37, 1.41, 2.05], [0.32, 3.73, 4.13], [6.1, 10.89, 0.31], [7.61, 9.95, 6.21], [9.43, 10.05, 1.26], [10.7, 5.34, 1.5], [5.02, 11.02, 3.82], [6.54, 6.1, 3.43], [7.69, 7.66, 7.4], [2.4, 5.6, 8.52], [1.95, 9.81, 9.32], [4.99, 9.61, 6.42], [4.57, 3.55, 7.76], [2.5, 8.97, 6.68], [3.67, 7.88, 9.51]], "Sr": [[9.38, 5.63, 3.57], [1.54, 10.42, 1.56], [4.48, 1.62, 10.6], [0.06, 1.03, 5.16]], "Ti": [[4.22, 4.48, 1.35], [7.45, 3.19, 1.82], [0.9, 4.6, 5.54], [8.75, 9.39, 2.94], [3.95, 7.5, 0.22], [2.53, 4.45, 10.06], [0.95, 6.61, 1.39], [6.37, 10.64, 7.37], [6.44, 4.64, 4.7]], "Zr": [[5.15, 10.27, 1.88], [0.47, 0.02, 8.84], [3.48, 9.93, 4.98], [3.73, 5.24, 6.96], [3.2, 2.01, 7.24], [9.56, 8.4, 0.01], [3.49, 6.39, 3.84], [9.22, 4.95, 10.82], [8.13, 2.06, 7.78], [6.14, 4.26, 8.97], [3.7, 9.55, 8.24], [9.05, 9.28, 7.83], [0.21, 2.94, 8.86], [6.44, 7.52, 9.06], [6.78, 6.9, 1.68]]}}, "density": {"method": "The volume that VASP's r²SCAN+rVV10 gave after the learned potential's quench.", "known_error": "It was 4% from the measured density (root mean square) in 45 oxide glasses and dense films.", "g_per_cm3": 5.26}, "thermal_conductivity": {"method": "Calculated by the harmonic theory of Allen and Feldman, in r²SCAN+rVV10 without spin, by our plane-wave PAW DFT code. That relaxed the cell's atoms again at its volume, to 0.003 eV/Å, and found its force constants by perturbation theory, at 500 eV and Γ. They were interpolated to 4×4×4 wavevectors, with the long-ranged forces of the Born charges. A mode's diffusivity sums its couplings to the others by the heat flux, and we gave that sum's delta function a Gaussian's standard deviation of 1 meV, which is four spacings of the lower half of the modes. The modes have Bose–Einstein statistics, and the structure is frozen at every temperature. Anharmonicity, the long free paths of sound waves, any electrons' heat and a film's interfaces are left out.", "known_error": "It usually reads low, and it failed its check on films. For about 55 bulk oxide glasses at room temperature, it gave a median 0.8 of the measured value, and 0.65 to 1.1 for eight in ten. About a quarter of those were measured as diffusivities, which we multiplied by our own heat capacities. For 19 oxide and nitride films the median was 0.8 too, but that range was 0.5 to 1.6, and it predicted the changes between one laboratory's films no better than assuming none. In–Zn and In–Ga–Zn oxides read 0.45 to 0.75, and no oxide of Hf or Zr could be checked. Other temperatures are nearly unchecked, and the cold values can be much lower still, as Si₃N₄'s was at 100 K.", "at_300_k_w_per_m_k": 0.849, "along_x_y_and_z_at_300_k_w_per_m_k": [0.872, 0.843, 0.831], "by_temperature_w_per_m_k": {"100 K": 0.425, "150 K": 0.59, "200 K": 0.708, "250 K": 0.79, "300 K": 0.849, "400 K": 0.921, "500 K": 0.961, "600 K": 0.985}}, "dielectric_response": {"method": "Perturbation theory in r²SCAN+rVV10 by our DFT code, on a shifted 2×2×2 mesh, with the ions' part from the harmonic modes at Γ. One soft mode can dominate that part in a cell.", "known_error": "These weren't themselves checked against measurements. In 356 oxide cells both constants were a median 2% above those of a method in VASP, whose static constant erred by about 25% against measured oxides. That one was 1.6 to 1.8 times too high for five of nine films with much La or Zr, and only 0.4 to 0.6 of the four highest measured constants, those of Nb₂O₅, SrTa₂O₆, LaLuO₃ and a bismuth borate.", "electronic_dielectric_constant": 4.46, "static_dielectric_constant": 22.7, "mean_born_charges_e": {"La": 4.31, "O": -2.53, "Sr": 2.62, "Ti": 4.42, "Zr": 5.13}}, "run_times": ["r²SCAN+rVV10 relaxation, perturbation theory with a field and Allen–Feldman sums in our DFT code (100 atoms): 565 s on 16 vCPUs (AMD EPYC)."]}